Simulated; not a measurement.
{"formula": "K2ReBr4Cl2", "space_group": "C2/m", "property": "altermagnetism and spin splitting", "method": {"name": "r²SCAN+rVV10", "program": "dft", "known_error": "Its classing of a given order agreed with a second analysis for all 137 antiferromagnets in our tests, so it is as sure as the calculated order and structure."}, "notes": ["In the calculated order, spins are opposed in half of the Re–Re pairs at 7.05 Å and in half at 7.09 Å. The real crystal's pattern can be another.", "The values leave out spin–orbit coupling.", "The remaining notes are on the crystal's structure and ground state.", "Without a U, the gap in r²SCAN+rVV10 of a compound with moments on an open d shell can be several times too narrow.", "With spin–orbit coupling a gap in r²SCAN+rVV10 is usually too narrow, so it needn't be nearer the real one than the gap without.", "The magnetic orders were compared without spin–orbit coupling, which is strong on Re, and can change which is lowest.", "r²SCAN+rVV10 can choose the wrong magnetic order, or give one to a crystal that really has none."], "values": {"is_altermagnet": false, "largest_spin_moment_within_a_sphere_μB": 1.82}, "structure": {"cell": {"a": 12.206, "b": 7.235, "c": 7.389, "beta": 127.74}, "sites": [["K", "4i", 0.2482, 0, 0.7704], ["Re", "2a", 0, 0, 0], ["Br", "8j", 0.0288, 0.2448, 0.2688], ["Cl", "4i", 0.241, 0, 0.1922]], "relaxed_in": "r²SCAN+rVV10", "starting_structure": "a calculated one from the Alexandria database"}, "ground_state": {"method": "r²SCAN+rVV10", "program": "dft", "energy_above_hull_meV_per_atom": 1, "magnetic_order": "antiferromagnetic"}, "notes_on_the_results": {"notes": ["It isn't an altermagnet, since a translation takes one spin's atoms to the other's, which makes the two spins' bands the same at every k-point. None of the orders that were searched is one."]}}